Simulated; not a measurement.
{"series": "Core levels after adsorption of Ti(NMe2)4 on the bare (100) faces of group IV", "what_changes": "the crystal", "about": "These values are gathered from the members' own records, and the series may have further members that aren't given here. A pair of members is compared in the methods that have both. The methods disagree on it if two put it in opposite orders, each by more than any stated margin, and it's otherwise too close to tell if one is within that margin. Signs are counted likewise. A percentage is null where the mean size is within the margin. Agreement between methods doesn't show that they're right.", "quantities": [{"quantity": "Ti 2p3/2 binding energy from the clean face's vacuum level, in eV", "methods_and_checks": ["Plane-wave PAW DFT in VASP 6.6.1, as the difference of total energies with and without a core hole, corrected on a surface for the hole's periodic images. Each functional takes the same structure, which r²SCAN+rVV10 in our DFT code relaxed, mostly from a learned potential's proposal. Each element's binding energies are tied to one measured line, so the functionals' agreement on their size shows little, and it's their changes between members that test them. The runs have a frozen core, and on our test molecules r²SCAN's 2p shifts of Al, Si, P and S were on average 6 to 7% larger than all-electron PySCF's, by up to 0.6 eV, and some metals' were off by as large a share or more. A small shift whose initial- and final-state parts nearly cancel can be off by a larger one. A member with unlike atoms of an element gives the sort that its note names. Unless the quantity names an element, that atom can be of another element from one member to the next, as the one that binds comes first. Outside metals each face has its own zero, its vacuum level, so a change of binding energy between faces includes that of their potentials, and spectra wouldn't show it as it stands. Members can differ in their site and coverage, and their own records have the known errors."], "members": [{"member": "bare Si(100), with buckled dimers (p(2×2))", "note": "2p3/2 of Ti in Ti(NMe2)4, bonded to 4 N, and to 2 Si of the surface; its own record has a doubt; its sort is unchecked against measurements. Its energy was slow to settle, probably as electrons drifted into a level that the hole pulls down, so every functional's value may include some or all of that transfer.", "HSE06": 460.62, "PBEsol": 460.33}, {"member": "bare Ge(100), with buckled dimers (p(2×2))", "note": "2p3/2 of Ti in Ti(NMe2)4, bonded to 4 N, and to Ge of the surface; its own record has a doubt; its sort is unchecked against measurements. Its energy was slow to settle, probably as electrons drifted into a level that the hole pulls down, so every functional's value may include some or all of that transfer.", "HSE06": 460.44, "PBEsol": 460.25}]}, {"quantity": "shift from free Ti(NMe2)4's Ti bonded to 4 N, in eV", "methods_and_checks": ["Plane-wave PAW DFT in VASP 6.6.1, as the difference of total energies with and without a core hole, corrected on a surface for the hole's periodic images. Each functional takes the same structure, which r²SCAN+rVV10 in our DFT code relaxed, mostly from a learned potential's proposal. Each element's binding energies are tied to one measured line, so the functionals' agreement on their size shows little, and it's their changes between members that test them. The runs have a frozen core, and on our test molecules r²SCAN's 2p shifts of Al, Si, P and S were on average 6 to 7% larger than all-electron PySCF's, by up to 0.6 eV, and some metals' were off by as large a share or more. A small shift whose initial- and final-state parts nearly cancel can be off by a larger one. A member with unlike atoms of an element gives the sort that its note names. Unless the quantity names an element, that atom can be of another element from one member to the next, as the one that binds comes first. Outside metals each face has its own zero, its vacuum level, so a change of binding energy between faces includes that of their potentials, and spectra wouldn't show it as it stands. Members can differ in their site and coverage, and their own records have the known errors."], "members": [{"member": "bare Si(100), with buckled dimers (p(2×2))", "note": "2p3/2 of Ti in Ti(NMe2)4, bonded to 4 N, and to 2 Si of the surface; counted from free Ti(NMe2)4's Ti bonded to 4 N; its own record has a doubt; its sort is unchecked against measurements. Its energy was slow to settle, probably as electrons drifted into a level that the hole pulls down, so every functional's value may include some or all of that transfer.", "HSE06": 0.05, "PBEsol": 0.02}, {"member": "bare Ge(100), with buckled dimers (p(2×2))", "note": "2p3/2 of Ti in Ti(NMe2)4, bonded to 4 N, and to Ge of the surface; counted from free Ti(NMe2)4's Ti bonded to 4 N; its own record has a doubt; its sort is unchecked against measurements. Its energy was slow to settle, probably as electrons drifted into a level that the hole pulls down, so every functional's value may include some or all of that transfer.", "PBEsol": -0.06}]}, {"quantity": "N 1s binding energy from the clean face's vacuum level, in eV", "methods_and_checks": ["Plane-wave PAW DFT in VASP 6.6.1, as the difference of total energies with and without a core hole, corrected on a surface for the hole's periodic images. Each functional takes the same structure, which r²SCAN+rVV10 in our DFT code relaxed, mostly from a learned potential's proposal. Each element's binding energies are tied to one measured line, so the functionals' agreement on their size shows little, and it's their changes between members that test them. The runs have a frozen core, and on our test molecules r²SCAN's 2p shifts of Al, Si, P and S were on average 6 to 7% larger than all-electron PySCF's, by up to 0.6 eV, and some metals' were off by as large a share or more. A small shift whose initial- and final-state parts nearly cancel can be off by a larger one. A member with unlike atoms of an element gives the sort that its note names. Unless the quantity names an element, that atom can be of another element from one member to the next, as the one that binds comes first. Outside metals each face has its own zero, its vacuum level, so a change of binding energy between faces includes that of their potentials, and spectra wouldn't show it as it stands. Members can differ in their site and coverage, and their own records have the known errors."], "members": [{"member": "bare Si(100), with buckled dimers (p(2×2))", "note": "1s of N in Ti(NMe2)4, bonded to 2 C and Ti, and to Si of the surface; its own record has a doubt; its sort is unchecked against measurements", "r²SCAN": 404.24, "HSE06": 404.32, "PBEsol": 404.27}, {"member": "bare Ge(100), with buckled dimers (p(2×2))", "note": "1s of N in Ti(NMe2)4, bonded to 2 C and Ti, and to Ge of the surface; its sort is unchecked against measurements", "r²SCAN": 403.64, "HSE06": 403.68, "PBEsol": 403.71}], "agreement": {"margin": 0.1, "all methods": {"on_each_member's_sign": {"agree": 2, "disagree": 0}, "on_each_pair's_order": {"agree": 1, "disagree": 0}}, "HSE06 against r²SCAN": {"on_each_member's_sign": {"agree": 2, "disagree": 0}, "on_each_pair's_order": {"agree": 1, "disagree": 0}, "mean_difference": 0.06, "mean_absolute_difference_as_percent_of_the_mean_size": 0.0, "mean_absolute_difference_in_changes_between_members_as_percent_of_their_mean_size": 6.7}, "PBEsol against r²SCAN": {"on_each_member's_sign": {"agree": 2, "disagree": 0}, "on_each_pair's_order": {"agree": 1, "disagree": 0}, "mean_difference": 0.05, "mean_absolute_difference_as_percent_of_the_mean_size": 0.0, "mean_absolute_difference_in_changes_between_members_as_percent_of_their_mean_size": 6.7}}}, {"quantity": "shift from free Ti(NMe2)4's N bonded to 2 C and Ti, in eV", "methods_and_checks": ["Plane-wave PAW DFT in VASP 6.6.1, as the difference of total energies with and without a core hole, corrected on a surface for the hole's periodic images. Each functional takes the same structure, which r²SCAN+rVV10 in our DFT code relaxed, mostly from a learned potential's proposal. Each element's binding energies are tied to one measured line, so the functionals' agreement on their size shows little, and it's their changes between members that test them. The runs have a frozen core, and on our test molecules r²SCAN's 2p shifts of Al, Si, P and S were on average 6 to 7% larger than all-electron PySCF's, by up to 0.6 eV, and some metals' were off by as large a share or more. A small shift whose initial- and final-state parts nearly cancel can be off by a larger one. A member with unlike atoms of an element gives the sort that its note names. Unless the quantity names an element, that atom can be of another element from one member to the next, as the one that binds comes first. Outside metals each face has its own zero, its vacuum level, so a change of binding energy between faces includes that of their potentials, and spectra wouldn't show it as it stands. Members can differ in their site and coverage, and their own records have the known errors."], "members": [{"member": "bare Si(100), with buckled dimers (p(2×2))", "note": "1s of N in Ti(NMe2)4, bonded to 2 C and Ti, and to Si of the surface; counted from free Ti(NMe2)4's N bonded to 2 C and Ti; its own record has a doubt; its sort is unchecked against measurements", "r²SCAN": 1.4, "HSE06": 1.42, "PBEsol": 1.27}, {"member": "bare Ge(100), with buckled dimers (p(2×2))", "note": "1s of N in Ti(NMe2)4, bonded to 2 C and Ti, and to Ge of the surface; counted from free Ti(NMe2)4's N bonded to 2 C and Ti; its sort is unchecked against measurements", "r²SCAN": 0.8, "HSE06": 0.79, "PBEsol": 0.71}], "agreement": {"margin": 0.1, "all methods": {"on_each_member's_sign": {"agree": 2, "disagree": 0}, "on_each_pair's_order": {"agree": 1, "disagree": 0}}, "HSE06 against r²SCAN": {"on_each_member's_sign": {"agree": 2, "disagree": 0}, "on_each_pair's_order": {"agree": 1, "disagree": 0}, "mean_difference": 0.005, "mean_absolute_difference_as_percent_of_the_mean_size": 1.4, "mean_absolute_difference_in_changes_between_members_as_percent_of_their_mean_size": 5.0}, "PBEsol against r²SCAN": {"on_each_member's_sign": {"agree": 2, "disagree": 0}, "on_each_pair's_order": {"agree": 1, "disagree": 0}, "mean_difference": -0.11, "mean_absolute_difference_as_percent_of_the_mean_size": 10.0, "mean_absolute_difference_in_changes_between_members_as_percent_of_their_mean_size": 6.7}}}, {"quantity": "C 1s binding energy from the clean face's vacuum level, in eV", "methods_and_checks": ["Plane-wave PAW DFT in VASP 6.6.1, as the difference of total energies with and without a core hole, corrected on a surface for the hole's periodic images. Each functional takes the same structure, which r²SCAN+rVV10 in our DFT code relaxed, mostly from a learned potential's proposal. Each element's binding energies are tied to one measured line, so the functionals' agreement on their size shows little, and it's their changes between members that test them. The runs have a frozen core, and on our test molecules r²SCAN's 2p shifts of Al, Si, P and S were on average 6 to 7% larger than all-electron PySCF's, by up to 0.6 eV, and some metals' were off by as large a share or more. A small shift whose initial- and final-state parts nearly cancel can be off by a larger one. A member with unlike atoms of an element gives the sort that its note names. Unless the quantity names an element, that atom can be of another element from one member to the next, as the one that binds comes first. Outside metals each face has its own zero, its vacuum level, so a change of binding energy between faces includes that of their potentials, and spectra wouldn't show it as it stands. Members can differ in their site and coverage, and their own records have the known errors."], "members": [{"member": "bare Si(100), with buckled dimers (p(2×2))", "note": "1s of C in Ti(NMe2)4, bonded to 3 H and N; its own record has a doubt; its sort is unchecked against measurements", "r²SCAN": 290.7, "HSE06": 290.73, "PBEsol": 290.55}, {"member": "bare Ge(100), with buckled dimers (p(2×2))", "note": "1s of C in Ti(NMe2)4, bonded to 3 H and N; its sort is unchecked against measurements", "r²SCAN": 290.73, "HSE06": 290.75, "PBEsol": 290.61}], "agreement": {"margin": 0.1, "all methods": {"on_each_member's_sign": {"agree": 2, "disagree": 0}, "on_each_pair's_order": {"agree": 0, "disagree": 0, "too_close_to_tell": 1}}, "HSE06 against r²SCAN": {"on_each_member's_sign": {"agree": 2, "disagree": 0}, "on_each_pair's_order": {"agree": 0, "disagree": 0, "too_close_to_tell": 1}, "mean_difference": 0.025, "mean_absolute_difference_as_percent_of_the_mean_size": 0.0, "mean_absolute_difference_in_changes_between_members_as_percent_of_their_mean_size": null}, "PBEsol against r²SCAN": {"on_each_member's_sign": {"agree": 2, "disagree": 0}, "on_each_pair's_order": {"agree": 0, "disagree": 0, "too_close_to_tell": 1}, "mean_difference": -0.135, "mean_absolute_difference_as_percent_of_the_mean_size": 0.0, "mean_absolute_difference_in_changes_between_members_as_percent_of_their_mean_size": null}}}, {"quantity": "shift from free Ti(NMe2)4's C bonded to 3 H and N, in eV", "methods_and_checks": ["Plane-wave PAW DFT in VASP 6.6.1, as the difference of total energies with and without a core hole, corrected on a surface for the hole's periodic images. Each functional takes the same structure, which r²SCAN+rVV10 in our DFT code relaxed, mostly from a learned potential's proposal. Each element's binding energies are tied to one measured line, so the functionals' agreement on their size shows little, and it's their changes between members that test them. The runs have a frozen core, and on our test molecules r²SCAN's 2p shifts of Al, Si, P and S were on average 6 to 7% larger than all-electron PySCF's, by up to 0.6 eV, and some metals' were off by as large a share or more. A small shift whose initial- and final-state parts nearly cancel can be off by a larger one. A member with unlike atoms of an element gives the sort that its note names. Unless the quantity names an element, that atom can be of another element from one member to the next, as the one that binds comes first. Outside metals each face has its own zero, its vacuum level, so a change of binding energy between faces includes that of their potentials, and spectra wouldn't show it as it stands. Members can differ in their site and coverage, and their own records have the known errors."], "members": [{"member": "bare Si(100), with buckled dimers (p(2×2))", "note": "1s of C in Ti(NMe2)4, bonded to 3 H and N; counted from free Ti(NMe2)4's C bonded to 3 H and N (the mean of 8 such atoms, at 290.83 eV in r²SCAN, which lie from 290.77 to 290.88); its own record has a doubt; its sort is unchecked against measurements", "r²SCAN": -0.13, "PBEsol": -0.25}, {"member": "bare Ge(100), with buckled dimers (p(2×2))", "note": "1s of C in Ti(NMe2)4, bonded to 3 H and N; counted from free Ti(NMe2)4's C bonded to 3 H and N (the mean of 8 such atoms, at 290.83 eV in r²SCAN, which lie from 290.77 to 290.88); its sort is unchecked against measurements", "r²SCAN": -0.1, "HSE06": -0.11, "PBEsol": -0.19}]}, {"quantity": "shift from the substrate's own line, of a surface atom that the species has changed, in eV", "methods_and_checks": ["Plane-wave PAW DFT in VASP 6.6.1, as the difference of total energies with and without a core hole, corrected on a surface for the hole's periodic images. Each functional takes the same structure, which r²SCAN+rVV10 in our DFT code relaxed, mostly from a learned potential's proposal. Each element's binding energies are tied to one measured line, so the functionals' agreement on their size shows little, and it's their changes between members that test them. The runs have a frozen core, and on our test molecules r²SCAN's 2p shifts of Al, Si, P and S were on average 6 to 7% larger than all-electron PySCF's, by up to 0.6 eV, and some metals' were off by as large a share or more. A small shift whose initial- and final-state parts nearly cancel can be off by a larger one. A member with unlike atoms of an element gives the sort that its note names. Unless the quantity names an element, that atom can be of another element from one member to the next, as the one that binds comes first. Outside metals each face has its own zero, its vacuum level, so a change of binding energy between faces includes that of their potentials, and spectra wouldn't show it as it stands. Members can differ in their site and coverage, and their own records have the known errors."], "members": [{"member": "bare Si(100), with buckled dimers (p(2×2))", "note": "2p3/2 of surface Si bonded to 3 Si, and to N of the species; its own record has a doubt; its sort is unchecked against measurements", "r²SCAN": 0.45, "HSE06": 0.47, "PBEsol": 0.39}, {"member": "bare Ge(100), with buckled dimers (p(2×2))", "note": "3d5/2 of surface Ge bonded to 3 Ge, and to N of the species; its sort is unchecked against measurements", "r²SCAN": 0.15, "HSE06": 0.18, "PBEsol": 0.1}], "agreement": {"margin": 0.1, "all methods": {"on_each_member's_sign": {"agree": 1, "disagree": 0, "too_close_to_tell": 1}, "on_each_pair's_order": {"agree": 1, "disagree": 0}}, "HSE06 against r²SCAN": {"on_each_member's_sign": {"agree": 2, "disagree": 0}, "on_each_pair's_order": {"agree": 1, "disagree": 0}, "mean_difference": 0.025, "mean_absolute_difference_as_percent_of_the_mean_size": 8.3, "mean_absolute_difference_in_changes_between_members_as_percent_of_their_mean_size": 3.3}, "PBEsol against r²SCAN": {"on_each_member's_sign": {"agree": 1, "disagree": 0, "too_close_to_tell": 1}, "on_each_pair's_order": {"agree": 1, "disagree": 0}, "mean_difference": -0.055, "mean_absolute_difference_as_percent_of_the_mean_size": 18.3, "mean_absolute_difference_in_changes_between_members_as_percent_of_their_mean_size": 3.3}}}]}